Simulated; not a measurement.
{"formula": "Eu(OH)2Cl", "space_group": "P2_1/m", "property": "electric field gradients and quadrupole couplings", "method": {"name": "r²SCAN", "program": "dft", "known_error": "In our tests on 74 crystals, none a known magnet or with a U, 83 quadrupole couplings lay typically 10% from the measured ones, but small ones can be far off, and in four salts with nearly degenerate d orbitals Fe's Mössbauer splittings were mostly 1.6 to 3 times too large."}, "notes": ["The gradients are for atoms at rest. Vzz is the tensor's principal value of largest size. A coupling is the size of eQVzz/h, for the isotope's tabulated quadrupole moment Q (Stone, IAEA, INDC(NDS)-0833, 2021). A site's number counts its element's sites in the structure's order.", "Spin–orbit coupling is left out, which can move the gradients at and beside Eu. In our tests it moved some heavy elements' by next to nothing, and Bi's in Bi₂Se₃ by over half.", "The gradients are those of the magnetic state, whose order, uneven filling of the orbitals or slight distortion can give a site a gradient or an asymmetry that the structure's symmetry forbids. Where it makes a site's atoms differ, the largest is given. An NQR line leaves out the hyperfine field of that order, which would split it.", "Our tests had no ²H. Where water or a CH₃, NH₃ or NH₄ group turns, a measured coupling is an average, and can be far smaller.", "The remaining notes are on the crystal's structure and ground state.", "r²SCAN puts Eu's filled 4f levels too high, which narrows the gap of a compound of divalent Eu or closes it, and its volume can be 5% too small. It also binds trivalent Eu too weakly, by about 0.6 eV for each Eu atom beyond its usual error, in our test against measurement.", "Beside the open 4f shell of trivalent Ce, Eu or Yb, the gap in r²SCAN usually opens at the 4f levels, and was 4 to 8 times too narrow in our tests on five oxides.", "r²SCAN can choose the wrong magnetic order, or give one to a crystal that really has none."], "caution": "Some of these results are doubtful; see the notes after them.", "structure": {"cell": {"a": 6.124, "b": 3.804, "c": 6.797, "beta": 112.51}, "sites": [["Eu", "2e", 0.1898, 0.25, 0.3699], ["O", "2e", 0.0772, 0.25, 0.6672], ["O", "2e", 0.6045, 0.25, 0.4228], ["H", "2e", 0.2001, 0.25, 0.8083], ["H", "2e", 0.6139, 0.25, 0.2841], ["Cl", "2e", 0.7417, 0.25, 0.9363]], "relaxed_in": "r²SCAN", "starting_structure": "a calculated one, made by putting other elements into a structure from the Materials Project or the Crystallography Open Database and relaxing it with the learned potential PET-OMat"}, "values": {"sites": {"Eu": {"Vzz_1e21_V_per_m2": null}, "O1": {"Vzz_1e21_V_per_m2": 10.8, "asymmetry": 0.27, "isotope": "17O", "quadrupole_coupling_size_MHz": 6.71, "highest_NQR_line_MHz": 1.99}, "O2": {"Vzz_1e21_V_per_m2": 11.6, "asymmetry": 0.04, "isotope": "17O", "quadrupole_coupling_size_MHz": 7.17, "highest_NQR_line_MHz": 2.15}, "H1": {"Vzz_1e21_V_per_m2": 4.22, "asymmetry": 0.01, "isotope": "2H", "quadrupole_coupling_size_MHz": 0.291, "highest_NQR_line_MHz": 0.219}, "H2": {"Vzz_1e21_V_per_m2": 4.29, "asymmetry": 0.01, "isotope": "2H", "quadrupole_coupling_size_MHz": 0.297, "highest_NQR_line_MHz": 0.223}, "Cl": {"Vzz_1e21_V_per_m2": -2.53, "asymmetry": 0.94, "Vzz_axis": "at 86° to the line to its nearest atom, an H", "isotope": "35Cl", "quadrupole_coupling_size_MHz": 5.0, "highest_NQR_line_MHz": 2.85}}}, "ground_state": {"method": "r²SCAN", "program": "dft", "energy_above_hull_meV_per_atom": 0, "magnetic_order": "ferromagnetic", "kind_of_order_is_decided_in_this_method": false}, "notes_on_the_results": {"notes": ["In 10²¹ V/m², Vzz comes out as +11.5 (asymmetry 0.26) at Eu. That isn't given as a value, since the f shell isn't half full, and this calculation can't be relied on for which of its orbitals are filled.", "By Löwdin's projections, Cl's p orbital along the axis of Vzz holds 1.87 electrons, and the two across it 1.82 each on average. These counts move charge from anions to cations, so they compare only between sites with like neighbours, and to about 0.03 electron. In our tests an imbalance of under 0.2 electron followed the gradient poorly.", "Where the asymmetry is near 1, Vzz's sign and axis say little.", "The remaining notes are on the crystal's structure and ground state.", "Its Eu has a moment of about 6 μB, which marks it as trivalent, or nearly so. The real trivalent ion has no moment in its ground state, since its orbital moment, which is left out here, cancels its spin. r²SCAN also puts its one empty majority-spin 4f level at or just above the Fermi level, which closes any real gap or makes it far too narrow.", "The magnetic order is undecided, since the lowest states are too close to rank with confidence.", "The gap depends on the order: in r²SCAN and on the same k-points, another state, with opposed spins and no net moment, has a gap that is 0.16 eV wider."]}, "run_times": {"this_property": ["r²SCAN single point with electric field gradients (12 atoms, 288 k-points, spin-polarised): 33 s on 16 vCPUs (Intel Xeon).", "r²SCAN single point (12 atoms, 288 k-points, spin-polarised): 29 s on 16 vCPUs (AMD EPYC).", "Together these used 17 vCPU-minutes."]}}